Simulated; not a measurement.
{"formula": "OsB2", "space_group": "Pmmn", "property": "Seebeck coefficient against doping and temperature", "of": {"carriers": "electrons"}, "method": {"name": "Boltzmann equation at a constant relaxation time, on HSE06's bands with spin–orbit coupling, as our own script fitted them to its levels and r²SCAN's", "program": "Our DFT code and BoltzTraP2 26.3.1", "known_error": "In our tests on five undoped semimetals at 300 K, it had the wrong sign in two, and missed the measured coefficients by 8 to 79 μV/K, while it gave another, Fe₂VAl, a false gap of about 1 eV. In later tests with our DFT code on ScAs and WSi₂, whose bands overlap by over 1 eV, it had the right signs, and missed their small coefficients by up to 7 μV/K. Our only test on a doped crystal whose bands overlap by over 0.1 eV in r²SCAN was Cu₃SbSe₄, which is really a semiconductor, and there it missed measured coefficients by up to 370 μV/K."}, "notes": ["Each mass is that of one parabolic band with as many electrons and the same conductivity or Seebeck coefficient. Those are of the electrons alone, and count the undoped crystal's own among them.", "The values without an axis are for grains of all orientations side by side.", "While one sign of carrier conducts, the coefficient depends on how the relaxation time changes with energy, and not on its length. The second set of values has scattering in proportion to the density of states, which in doped crystals missed measurements by more, nearly always falling short, and sometimes had the wrong sign. Among undoped semimetals it had the measured sign in CoSi, NbP, NbAs, TaAs and ScAs, but on r²SCAN's bands not in Fe₂VAl.", "Doping only moves the Fermi level in the static crystal's bands, which is crude at 10²¹ per cm³. Phonon drag and polarons are left out, and whether the crystal can be so doped or so heated isn't calculated."], "caution": "Some of these results are doubtful; see the notes after them.", "values": {"net_doping_per_cm3": [1e+18, 1e+19, 1e+20, 1e+21], "seebeck_coefficient_microvolt_per_K": {"300 K": [0, 0, 0, -1], "600 K": [0, 0, 0, -2], "900 K": [-1, -1, -1, -3]}, "seebeck_coefficient_with_scattering_by_density_of_states_microvolt_per_K": {"300 K": [7, 7, 7, 7], "600 K": [12, 12, 12, 11], "900 K": [16, 16, 16, 15]}, "seebeck_coefficient_by_axis_microvolt_per_K": {"a": {"300 K": [3, 3, 2, -1], "600 K": [3, 3, 3, -2], "900 K": [3, 3, 3, -2]}, "b": {"300 K": [3, 3, 3, 3], "600 K": [5, 5, 5, 5], "900 K": [6, 6, 6, 6]}, "c": {"300 K": [-4, -4, -4, -6], "600 K": [-8, -8, -9, -11], "900 K": [-12, -12, -13, -15]}}, "conductivity_over_relaxation_time_1e18_per_ohm_m_s": {"300 K": [400, 400, 400, 400], "600 K": [400, 400, 400, 400], "900 K": [410, 410, 410, 410]}, "conductivity_over_relaxation_time_by_axis_1e18_per_ohm_m_s": {"a": {"300 K": [270, 270, 270, 270], "600 K": [280, 280, 280, 280], "900 K": [280, 280, 280, 280]}, "b": {"300 K": [540, 540, 540, 530], "600 K": [540, 540, 540, 530], "900 K": [540, 540, 540, 530]}, "c": {"300 K": [390, 390, 390, 400], "600 K": [390, 390, 390, 410], "900 K": [400, 400, 400, 410]}}, "undoped_seebeck_coefficient_microvolt_per_K": {"300 K": 0, "600 K": 0, "900 K": -1}, "undoped_seebeck_coefficient_with_scattering_by_density_of_states_microvolt_per_K": {"300 K": 7, "600 K": 12, "900 K": 16}, "undoped_seebeck_coefficient_by_axis_microvolt_per_K": {"a": {"300 K": 3, "600 K": 3, "900 K": 3}, "b": {"300 K": 3, "600 K": 5, "900 K": 6}, "c": {"300 K": -4, "600 K": -8, "900 K": -12}}, "undoped_conductivity_over_relaxation_time_1e18_per_ohm_m_s": {"300 K": 400, "600 K": 400, "900 K": 410}, "undoped_conductivity_over_relaxation_time_by_axis_1e18_per_ohm_m_s": {"a": {"300 K": 270, "600 K": 280, "900 K": 280}, "b": {"300 K": 540, "600 K": 540, "900 K": 540}, "c": {"300 K": 390, "600 K": 390, "900 K": 400}}, "undoped_carriers_of_each_sign_per_cm3": {"300 K": 4.1e+21, "600 K": 4.1e+21, "900 K": 4.2e+21}, "fermi_level_above_the_conduction_band_bottom_eV": {"300 K": [1.32, 1.32, 1.32, 1.38], "600 K": [1.31, 1.31, 1.32, 1.38], "900 K": [1.31, 1.31, 1.32, 1.37]}, "conductivity_mass_in_electron_masses": {"300 K": [0.67, 0.68, 0.68, 0.71], "600 K": [0.68, 0.68, 0.68, 0.71], "900 K": [0.68, 0.68, 0.69, 0.72]}, "seebeck_mass_in_electron_masses": {"300 K": [0.88, 0.88, 0.88, 1.0], "600 K": [0.87, 0.87, 0.88, 0.99], "900 K": [0.89, 0.89, 0.9, 0.99]}, "highest_power_factor_over_relaxation_time_1e10_W_per_m_K2_s": {"300 K": 0.037, "600 K": 0.15, "900 K": 0.36}, "doping_at_that_power_factor_per_cm3": {"300 K": 1e+21, "600 K": 1e+21, "900 K": 1e+21}, "seebeck_coefficient_at_that_power_factor_microvolt_per_K": {"300 K": -1, "600 K": -2, "900 K": -3}, "overlap_of_these_bands_eV": 2.8}, "structure": {"origin_choice": 2, "cell": {"a": 2.876, "b": 4.683, "c": 4.075}, "sites": [["Os", "2a", 0.25, 0.25, 0.1561], ["B", "4e", 0.25, 0.0557, 0.6388]], "relaxed_in": "r²SCAN", "starting_structure": "a measured one from the Crystallography Open Database"}, "ground_state": {"method": "r²SCAN", "program": "our DFT code", "energy_above_hull_meV_per_atom": 0, "magnetic_order": "none"}, "notes_on_the_results": {"notes": ["The bands are r²SCAN's, corrected by a fit to HSE06's own levels at 121 k-points. Near the edges the fit misses a point that is left out of it by about 20 meV, on average.", "The bands have an overlap of 2.80 eV, against an overlap of 2.44 eV in r²SCAN with spin–orbit coupling. A narrow gap or an overlap can change much with the method, and these results with it.", "Within 0.3 eV of their bottom, the conduction bands have minima at the zone-boundary point k = (0, 0, 0.5) (one valley). Here k is in the reciprocal axes of the conventional cell. Near the valence band's top the fit misses one of HSE06's own levels by 68 meV. Valleys with a barrier of under 15 meV between them count as one.", "BoltzTraP2 interpolated the bands from 632 k-points that symmetry leaves distinct, and misses further points in and around the overlap by about 8 meV.", "If the real crystal has a gap, even HSE06 may leave it too narrow or closed, since the structure was relaxed without one, which can move the bonds that set it.", "The undoped crystal's own electrons and holes change the coefficient by 10 μV/K or more up to 10²¹ per cm³ at 300 K, up to 10²¹ at 600 K and up to 10²¹ at 900 K, and the second set's often at heavier doping and lower temperature too. Those values hang on the overlap, and on giving electrons and holes the same relaxation time.", "The undoped values hang on the overlap, and the coefficient above all on the assumption that electrons and holes have the same relaxation time. At 900 K the two sets disagree even in its sign, so the bands alone don't settle it.", "The highest power factor is sought among the dopings of 10¹⁷ to 10²¹ per cm³ that give the coefficient the carriers' own sign, and leave the Fermi level within 0.5 eV of the overlap. At 300, 600 and 900 K it is still rising at one of those limits. At 300, 600 and 900 K its coefficient is under 100 μV/K in size, so the carriers' own conduction of heat would leave a poor thermoelectric.", "The remaining notes are on the crystal's structure and ground state.", "Only estimates put some other structures of this formula higher, so one may still be lower. They rest partly on a stored DFT result in VASP's r²SCAN, shifted by a fit to the scale of our DFT code's r²SCAN, and partly on a structure that a learned potential relaxed, and DFT didn't."]}, "run_times": {"this_property": ["Our DFT code, r²SCAN+SOC single point with band energies, 7 runs (6 atoms, 840 k-points): from 8 s (bands at 147 k-points) to 28 s (bands at 146 k-points) on 16 vCPUs (Intel Xeon), summing to 1.7 min.", "Gaussian-process model of a hybrid's correction to the bands, 5 runs: 1 to 2 s each on 4 vCPUs (AMD EPYC), summing to 6 s.", "Our DFT code, HSE06+SOC single point with band energies, 4 runs (6 atoms, 175 k-points, light settings): from 19 s (bands at 20 k-points) to 47 s (bands at 25 k-points) on 16 vCPUs, summing to 2.4 min.", "BoltzTraP2, band interpolation and Boltzmann transport (6 atoms, 6 bands, 632 irreducible k-points): 11 s on 4 vCPUs (AMD EPYC).", "BoltzTraP2, band interpolation and search for valleys (6 atoms, 6 bands, 632 irreducible k-points): 7 s on 4 vCPUs (AMD EPYC).", "Together these used 68 vCPU-minutes."]}}